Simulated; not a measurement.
{"formula": "Cr3SeI6Br", "space_group": "P3m1", "property": "relaxed structure and formation energy", "method": {"name": "r²SCAN+U+rVV10 (U = 1 eV on Cr)", "program": "dft", "known_error": "On oxides and halides with a U in our tests, it missed measured formation enthalpies by 0.03 eV per atom and volumes by 2% on average. Its competing phases and elements may have used any of our builds. Put on one zero, their energies agreed within 0.13 meV per atom in nine of ten, but about one magnetic run in fifty ended in another state."}, "notes": ["A learned potential took the relaxation's first steps, and DFT finished it. No distortion of lower symmetry was looked for, except any that an order of spins or orbitals brings, so the crystal may be unstable against one.", "The values with spin–orbit coupling rest on a further run, with no atom moved and the spins started along c. All the others leave it out.", "The hull is built from a list of measured and predicted phases of these elements, in the same method. Most of those were relaxed by a learned potential and then loosely by DFT, which in a few left the potential's cell as it was.", "The energies of the metals with a U, and of O₂, F₂ and Cl₂, each have a shift that is fitted to measured formation enthalpies.", "A label such as I1 counts that element's sites, in the structure's order.", "Our list of phases has no other structure of this formula, so none was compared.", "In our tests on five chlorides and bromides, the gap in r²SCAN with a U was up to 1.5 eV too narrow.", "With spin–orbit coupling a gap in r²SCAN+U+rVV10 is usually too narrow, so it needn't be nearer the real one than the gap without.", "r²SCAN+U+rVV10 can choose the wrong magnetic order, or give one to a crystal that really has none."], "caution": "Some of these results are doubtful; see the notes after them.", "structure": {"cell": {"a": 7.745, "c": 6.482}, "sites": [["Cr", "3d", 0.1627, 0.8373, 0], ["Se", "1a", 0, 0, 0.1936], ["I", "3d", 0.4986, 0.5014, 0.2432], ["I", "3d", 0.8353, 0.1647, 0.7496], ["Br", "1b", "1/3", "2/3", 0.7872]], "relaxed_in": "r²SCAN+U+rVV10 (U = 1 eV on Cr)", "before_relaxation": {"source": "a calculated one, made by putting other elements into a structure from the Materials Project or the Crystallography Open Database and relaxing it with the learned potential PET-OMat", "space_group": "P3m1", "cell": {"a": 7.777, "c": 7.297}, "sites": [["Cr", "3d", 0.1623, 0.8377, 0], ["Se", "1a", 0, 0, 0.169], ["I", "3d", 0.4975, 0.5025, 0.2146], ["I", "3d", 0.836, 0.164, 0.7784], ["Br", "1b", "1/3", "2/3", 0.8105]]}}, "values": {"formation_energy_eV_per_atom": -0.609, "energy_above_hull_meV_per_atom": 34, "band_gap_eV": 0.81, "gap_is_direct": false, "least_direct_gap_eV": 0.97, "density_g_per_cm3": 5.31, "volume_Å3_per_atom": 30.62, "magnetic_order": "ferromagnetic", "kind_of_order_is_decided_in_this_method": false, "net_moment_μB_per_formula_unit": 9.0, "formation_energy_with_spin_orbit_eV_per_atom": -0.599, "band_gap_with_spin_orbit_eV": 0.54, "dimensions_of_bonding": 2, "is_polar": true, "nearest_neighbours_Å": {"Cr–Se": 2.52, "Cr–Br": 2.67, "Cr–I": 2.73}, "neighbours": {"Cr": "1 Se at 2.52 Å, 1 Br at 2.67 Å and 4 I (2 at 2.73 and 2 at 2.75 Å) [CrSeBrI₄ octahedron, angles 86 to 95°]", "Se": "3 Cr at 2.52 Å", "I1": "2 Cr at 2.75 Å (92° apart)", "I2": "2 Cr at 2.73 Å (88° apart)", "Br": "3 Cr at 2.67 Å"}, "shortest_distances_of_other_pairs_Å": {"Cr–Cr": 3.78}, "lowest_mixture_of_other_formulas": [{"formula": "CrI3", "space_group": "R-3", "share_of_atoms": 0.727, "formation_energy_eV_per_atom": -0.567, "structure_is_by_analogy": true}, {"formula": "CrSeBr", "space_group": "P3m1", "share_of_atoms": 0.273, "formation_energy_eV_per_atom": -0.844, "structure_is_from": "our own calculations"}], "energy_above_that_mixture_meV_per_atom": 34}, "notes_on_the_results": {"notes": ["Through its 1 Se, 4 I and 1 Br, Cr shares edges with 4 Cr.", "The strongest bonds, judged by their lengths, form layers, and the shortest contact between those is I–I at 3.98 Å.", "The formation energy is relative to Cr's fitted energy, trigonal Se, solid I₂ and solid Br₂.", "The magnetic order is undecided, since the lowest states are too close to rank with confidence.", "The gap depends on the order: in r²SCAN+U+rVV10 and on the same k-points, another state, with opposed spins and no net moment, has a gap that is 0.19 eV wider.", "Occupations of the d shells' natural orbitals, out of 1 for each spin, with U = 1 eV on Cr: Cr, majority 0.99 × 3, 0.54, 0.53 and minority 0.24, 0.23, 0.07, 0.06, 0.05.", "The band gap is indirect, from a point near k = (0, 0, 0.26) to L. Both edges of the gap belong to the majority spin. The least direct gap within one spin lies at L. Here k is in the reciprocal axes of the conventional cell."]}, "run_times": {"relaxation_and_ground_state": ["The learned potential PET-OMat, first guess at the structure, which DFT may not use (11 atoms): 10 s on 4 vCPUs (AMD EPYC).", "r²SCAN+U+rVV10 single point, 3 runs (11 atoms, spin-polarised): from 34 s (72 k-points, light settings) to 41 s (3×3×3 k-mesh) on 4 vCPUs (Intel Xeon), summing to 1.8 min.", "r²SCAN+U+rVV10 single point, 15 runs (spin-polarised): from 8 s (22 atoms, 36 k-points, light settings) to 67 s (22 atoms, 72 k-points, light settings) on 16 vCPUs, summing to 7.0 min.", "r²SCAN+U+rVV10 relaxation, 4 runs (spin-polarised): from 12 s (11 atoms, 150 k-points, 2 steps) to 50 s (22 atoms, 75 k-points, 4 steps) on 16 vCPUs, summing to 2.0 min.", "r²SCAN+U+rVV10 single point with band energies, 3 runs (11 atoms, spin-polarised): from 25 s (150 k-points, bands at 31 k-points) to 54 s (150 k-points, bands at 70 k-points) on 16 vCPUs (Intel Xeon), summing to 1.8 min.", "r²SCAN+U+rVV10+SOC single point with band energies, 2 runs (11 atoms, 48 k-points): 46 s (with a search for the band edges over many further k-points) and 50 s (bands at 12 k-points) on 16 vCPUs (Intel Xeon).", "Together these used 3.4 vCPU-hours."]}}